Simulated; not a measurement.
{"formula": "Mn2Ni3Pt3", "space_group": "Pmmm", "property": "magnetic moments under pressure", "method": {"name": "r²SCAN, from cells of slightly less and more volume with the shape and atoms relaxed, at 0 K", "program": "dft", "known_error": "In our tests of r²SCAN on three strongly magnetic metals, the net moment's fall with pressure was within 12% of the measured one in two of them, but three times too small in YFe₂, and in 29 crystals whose d ln m/d ln V was 1 or more, another meta-GGA found no magnetic order in half, and typically differed by a factor of two in the rest."}, "notes": ["The values leave out spin–orbit coupling.", "The remaining notes are on the crystal's structure and ground state.", "r²SCAN can give a metal moments that are too large, or that the real one lacks, and can choose the wrong order."], "structure": {"cell": {"a": 3.694, "b": 3.794, "c": 7.537}, "sites": [["Mn", "2q", 0, 0, 0.2406], ["Ni", "1b", 0.5, 0, 0], ["Ni", "1e", 0, 0.5, 0], ["Ni", "1g", 0, 0.5, 0.5], ["Pt", "1d", 0.5, 0, 0.5], ["Pt", "2t", 0.5, 0.5, 0.24]], "relaxed_in": "r²SCAN", "starting_structure": "a calculated one from the Alexandria database"}, "values": {"log_moment_slope_with_log_volume": 0.62, "hydrostatic_bulk_modulus_GPa": 197}, "ground_state": {"method": "r²SCAN", "program": "dft", "energy_above_hull_meV_per_atom": 20, "magnetic_order": "ferromagnetic"}, "notes_on_the_results": {"notes": ["With 2% less and more volume (steps of 0.02 in ln V), and the shape and atoms relaxed, in the same magnetic order, the pressure changes by +4.14 and −3.74 GPa, which is a bulk modulus of 197 GPa. Each 1% of volume changes a by 0.32%, b by 0.34% and c by 0.34%.", "The integral of the spin density's size, which is 1.50 μB per atom, changes by −1.25% when squeezed and by +1.24% when stretched, so d ln m/d ln V is 0.62. The net moment changes by −0.126 and +0.128 μB per formula unit."]}, "run_times": {"this_property": ["r²SCAN relaxation in a fixed cell, 8 runs (8 atoms, 880 k-points, spin-polarised): from 18 s (1 step) to 44 s (4 steps) on 16 vCPUs (AMD EPYC), summing to 3.4 min."]}}